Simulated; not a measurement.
{"formula": "HgF", "space_group": "I4/mmm", "property": "relaxed structure and ground state", "method": {"name": "PBEsol", "program": "dft", "in_general": "The crystal is relaxed with density functional theory in a plane-wave PAW code, using PBEsol, a GGA functional, with spin. DFT starts from a learned potential's guess (PET-MAD or PET-OMat) where that lies near the starting structure, and from the starting structure too where the guess goes far. A few collinear magnetic orders are tried wherever a moment survives, and the relaxation keeps the starting symmetry unless such an order lowers it. All this is at 0 K, for perfectly ordered crystals, without zero-point energy, spin–orbit coupling, a Hubbard U or long-range dispersion forces."}, "structure": {"cell": {"a": 3.679, "c": 10.879}, "sites": [["Hg", "4e", 0, 0, 0.1161], ["F", "4e", 0, 0, 0.3121]], "relaxed_in": "PBEsol", "starting_structure": "a measured one from the Crystallography Open Database", "before_relaxation": {"space_group": "I4/mmm", "cell": {"a": 3.66, "c": 10.9}, "sites": [["Hg", "4e", 0, 0, 0.111], ["F", "4e", 0, 0, 0.323]]}}, "values": {"volume_Å3_per_atom": 18.41, "density_g_per_cm3": 9.9, "formation_energy_eV_per_atom": -1.182, "band_gap_eV": 1.68, "least_direct_gap_eV": 2.64, "magnetic_order": "none"}, "measured": ["Measured at an unlisted temperature: a = 3.660 Å and c = 10.900 Å (Wyckoff, Crystal Structures, volume 1, 1963; COD 9008977). The relaxed volume is 0.8% larger. In the measured cell, the relaxed fractional coordinates put every atom within 0.12 Å of its measured place."], "notes_on_the_results": {"notes": ["Relaxed HgF: space group I4/mmm, 4 atoms in the primitive cell, 18.41 Å³ per atom, 9.90 g/cm³", "Neighbours: Hg has 5 F (1 at 2.13 and 4 at 2.72 Å) and 1 Hg at 2.53 Å. F has 5 Hg (1 at 2.13 and 4 at 2.72 Å).", "The strongest bonds, judged by their lengths, form separate Hg₂F₂ groups, and the shortest contact between those is Hg–F at 2.72 Å.", "Formation energy: −1.182 eV per atom, from solid Hg (space group R-3m) and F₂ molecules.", "Magnetism: no moments survive from a start with parallel spins.", "Band gap (PBEsol): 1.68 eV, indirect, from a point near k = (0.42, 0.42, 0.92) to the zone-boundary point k = (0, 0, 1). The least direct gap is 2.64 eV, at the zone-boundary point k = (0, 0, 1). Here k is in the reciprocal axes of the conventional cell."]}, "run_times": {"this_calculation": ["PBEsol single point (4 atoms, 147 k-points, spin-polarised): 3 s on 4 vCPUs (AMD EPYC).", "PBEsol relaxation, 2 runs (4 atoms): 3 s (512 k-points, 2 steps) and 4 s (147 k-points, 10 steps) on 4 vCPUs (AMD EPYC).", "PBEsol single point with band energies, 2 runs (4 atoms, 147 k-points): 3 s (bands at 88 k-points) and 6 s (bands at 12 k-points) on 4 vCPUs.", "Together these used 76 vCPU-seconds."]}}